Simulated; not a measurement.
{"formula": "Y2Be2SiO7", "space_group": "P-42_1m", "property": "infrared spectrum", "method": {"name": "r²SCAN, from the harmonic vibrations at Γ and the Born charges", "program": "dft", "known_error": "In our tests of r²SCAN on 200 measured infrared and Raman lines of 41 crystals, half of the frequencies were within 1.6% and nine in ten within 7%, soft ones worst, but no intensity was compared with a measurement."}, "notes": ["By symmetry, the optical modes are 10A1 + 7B1, seen in Raman spectra alone; 10B2 + 18E, seen in both Raman and infrared spectra; and 6A2, seen in neither.", "Only a few kinds of bond are examined in naming a mode's motion, so it may also stretch others.", "The lines are at their harmonic, transverse frequencies. Stability away from Γ wasn't calculated. Intensities are areas, averaged over directions and for a mole of the formula as it's written. A relative one has the largest as 100, and is null where symmetry forbids the line. Brackets give the direction of the field that is absorbed. Only the main shares of the kinetic energy are given.", "The remaining notes are on the crystal's structure and ground state.", "The gap in r²SCAN is typically 20 to 30% too narrow, by our tests."], "caution": "Some of these results are doubtful; see the notes after them.", "values": {"infrared_active_lines": 28, "strongest_line_cm-1": 975, "its_intensity_km_per_mol": 1379, "total_intensity_km_per_mol": 9758, "highest_polar_longitudinal_frequency_cm-1": 1101, "lines": [{"frequency_cm-1": 115, "symmetry": "E (⊥ c)", "relative_intensity": 0, "raman_active": true, "kinetic_energy": "Y 70%, O 25%"}, {"frequency_cm-1": 116, "symmetry": "B1", "relative_intensity": null, "raman_active": true, "kinetic_energy": "Y 92%"}, {"frequency_cm-1": 152, "symmetry": "A2", "relative_intensity": null, "raman_active": false, "kinetic_energy": "Y 77%, O 23%"}, {"frequency_cm-1": 153, "symmetry": "A1", "relative_intensity": null, "raman_active": true, "kinetic_energy": "Y 98%"}, {"frequency_cm-1": 187, "symmetry": "E (⊥ c)", "relative_intensity": 5, "raman_active": true, "kinetic_energy": "Y 76%, O 17%"}, {"frequency_cm-1": 198, "symmetry": "E (⊥ c)", "relative_intensity": 45, "raman_active": true, "kinetic_energy": "Y 45%, O 41%"}, {"frequency_cm-1": 203, "symmetry": "A1", "relative_intensity": null, "raman_active": true, "kinetic_energy": "Y 76%, O 21%"}, {"frequency_cm-1": 243, "symmetry": "B1", "relative_intensity": null, "raman_active": true, "kinetic_energy": "O 62%, Si 32%"}, {"frequency_cm-1": 247, "symmetry": "B2 (∥ c)", "relative_intensity": 36, "raman_active": true, "kinetic_energy": "Y 44%, O 44%"}, {"frequency_cm-1": 257, "symmetry": "E (⊥ c)", "relative_intensity": 5, "raman_active": true, "kinetic_energy": "O 46%, Y 41%"}, {"frequency_cm-1": 272, "symmetry": "A2", "relative_intensity": null, "raman_active": false, "kinetic_energy": "O 72%, Y 20%"}, {"frequency_cm-1": 280, "symmetry": "E (⊥ c)", "relative_intensity": 16, "raman_active": true, "kinetic_energy": "O 80%"}, {"frequency_cm-1": 284, "symmetry": "B2 (∥ c)", "relative_intensity": 3, "raman_active": true, "kinetic_energy": "Y 84%"}, {"frequency_cm-1": 296, "symmetry": "E (⊥ c)", "relative_intensity": 23, "raman_active": true, "kinetic_energy": "O 89%"}, {"frequency_cm-1": 297, "symmetry": "A1", "relative_intensity": null, "raman_active": true, "kinetic_energy": "O 79%, Y 19%"}, {"frequency_cm-1": 299, "symmetry": "B1", "relative_intensity": null, "raman_active": true, "kinetic_energy": "O 90%"}, {"frequency_cm-1": 319, "symmetry": "A2", "relative_intensity": null, "raman_active": false, "kinetic_energy": "O 95%"}, {"frequency_cm-1": 340, "symmetry": "E (⊥ c)", "relative_intensity": 9, "raman_active": true, "kinetic_energy": "O 91%"}, {"frequency_cm-1": 343, "symmetry": "A1", "relative_intensity": null, "raman_active": true, "kinetic_energy": "O 83%"}, {"frequency_cm-1": 372, "symmetry": "A1", "relative_intensity": null, "raman_active": true, "kinetic_energy": "O 95%"}, {"frequency_cm-1": 382, "symmetry": "E (⊥ c)", "relative_intensity": 33, "raman_active": true, "kinetic_energy": "O 89%"}, {"frequency_cm-1": 383, "symmetry": "B2 (∥ c)", "relative_intensity": 28, "raman_active": true, "kinetic_energy": "O 64%, Si 16%"}, {"frequency_cm-1": 399, "symmetry": "B1", "relative_intensity": null, "raman_active": true, "kinetic_energy": "O 86%"}, {"frequency_cm-1": 408, "symmetry": "E (⊥ c)", "relative_intensity": 1, "raman_active": true, "kinetic_energy": "O 68%, Si 27%"}, {"frequency_cm-1": 427, "symmetry": "B2 (∥ c)", "relative_intensity": 2, "raman_active": true, "kinetic_energy": "O 92%"}, {"frequency_cm-1": 463, "symmetry": "E (⊥ c)", "relative_intensity": 19, "raman_active": true, "kinetic_energy": "O 70%, Be 16%"}, {"frequency_cm-1": 465, "symmetry": "B2 (∥ c)", "relative_intensity": 0, "raman_active": true, "kinetic_energy": "O 81%, Be 16%"}, {"frequency_cm-1": 483, "symmetry": "A2", "relative_intensity": null, "raman_active": false, "kinetic_energy": "O 97%"}, {"frequency_cm-1": 490, "symmetry": "E (⊥ c)", "relative_intensity": 24, "raman_active": true, "kinetic_energy": "O 82%"}, {"frequency_cm-1": 499, "symmetry": "A1", "relative_intensity": null, "raman_active": true, "kinetic_energy": "O 98%"}, {"frequency_cm-1": 527, "symmetry": "B1", "relative_intensity": null, "raman_active": true, "kinetic_energy": "O 70%, Be 22%"}, {"frequency_cm-1": 559, "symmetry": "B2 (∥ c)", "relative_intensity": 1, "raman_active": true, "kinetic_energy": "O 79%, Si 18%"}, {"frequency_cm-1": 571, "symmetry": "E (⊥ c)", "relative_intensity": 0, "raman_active": true, "kinetic_energy": "O 71%, Si 17%"}, {"frequency_cm-1": 580, "symmetry": "E (⊥ c)", "relative_intensity": 94, "raman_active": true, "kinetic_energy": "O 56%, Be 44%"}, {"frequency_cm-1": 638, "symmetry": "B1", "relative_intensity": null, "raman_active": true, "kinetic_energy": "Be 64%, O 26%", "motion": "stretches Be–O"}, {"frequency_cm-1": 641, "symmetry": "A1", "relative_intensity": null, "raman_active": true, "kinetic_energy": "O 94%"}, {"frequency_cm-1": 643, "symmetry": "B2 (∥ c)", "relative_intensity": 1, "raman_active": true, "kinetic_energy": "O 95%"}, {"frequency_cm-1": 645, "symmetry": "A2", "relative_intensity": null, "raman_active": false, "kinetic_energy": "Be 72%, O 26%", "motion": "stretches Be–O"}, {"frequency_cm-1": 685, "symmetry": "E (⊥ c)", "relative_intensity": 35, "raman_active": true, "kinetic_energy": "Be 55%, O 41%", "motion": "stretches Be–O"}, {"frequency_cm-1": 759, "symmetry": "A1", "relative_intensity": null, "raman_active": true, "kinetic_energy": "Be 78%, O 21%", "motion": "stretches Be–O"}, {"frequency_cm-1": 779, "symmetry": "E (⊥ c)", "relative_intensity": 15, "raman_active": true, "kinetic_energy": "Be 58%, O 41%", "motion": "stretches Be–O"}, {"frequency_cm-1": 796, "symmetry": "B2 (∥ c)", "relative_intensity": 45, "raman_active": true, "kinetic_energy": "Be 76%, O 23%", "motion": "stretches Be–O"}, {"frequency_cm-1": 880, "symmetry": "A1", "relative_intensity": null, "raman_active": true, "kinetic_energy": "Be 59%, O 41%", "motion": "stretches Be–O"}, {"frequency_cm-1": 901, "symmetry": "B2 (∥ c)", "relative_intensity": 28, "raman_active": true, "kinetic_energy": "Be 78%, O 18%", "motion": "stretches Be–O"}, {"frequency_cm-1": 906, "symmetry": "A2", "relative_intensity": null, "raman_active": false, "kinetic_energy": "O 87%", "motion": "stretches Si–O and Be–O"}, {"frequency_cm-1": 918, "symmetry": "B1", "relative_intensity": null, "raman_active": true, "kinetic_energy": "O 61%, Si 39%", "motion": "stretches Si–O"}, {"frequency_cm-1": 921, "symmetry": "E (⊥ c)", "relative_intensity": 64, "raman_active": true, "kinetic_energy": "O 46%, Be 40%", "motion": "stretches Be–O"}, {"frequency_cm-1": 922, "symmetry": "A1", "relative_intensity": null, "raman_active": true, "kinetic_energy": "O 68%, Be 32%"}, {"frequency_cm-1": 925, "symmetry": "E (⊥ c)", "relative_intensity": 66, "raman_active": true, "kinetic_energy": "O 56%, Si 40%", "motion": "stretches Si–O"}, {"frequency_cm-1": 975, "symmetry": "B2 (∥ c)", "relative_intensity": 100, "raman_active": true, "kinetic_energy": "O 57%, Si 32%", "motion": "stretches Si–O"}, {"frequency_cm-1": 1023, "symmetry": "E (⊥ c)", "relative_intensity": 6, "raman_active": true, "kinetic_energy": "O 58%, Si 24%, Be 18%", "motion": "stretches Si–O and Be–O"}]}, "structure": {"cell": {"a": 7.285, "c": 4.754}, "sites": [["Y", "4e", 0.1591, 0.6591, 0.4932], ["Be", "4e", 0.3631, 0.8631, 0.0407], ["Si", "2a", 0, 0, 0], ["O", "2c", 0, 0.5, 0.8186], ["O", "4e", 0.3584, 0.8584, 0.7087], ["O", "8f", 0.0814, 0.1626, 0.8007]], "relaxed_in": "r²SCAN", "starting_structure": "a measured one from the Crystallography Open Database"}, "ground_state": {"method": "r²SCAN", "program": "dft", "energy_above_hull_meV_per_atom": 0, "magnetic_order": "none"}, "notes_on_the_results": {"notes": ["The second strongest line, at 580 cm⁻¹, is 94% as strong as the strongest, so a small error could make them change places.", "The Born charges, as means over directions and each element's atoms, are 3.70 for Y, 1.81 for Be, 3.37 for Si and −2.05 for O. A line's dipole needn't follow from the mean Born charges, since their principal values run from −2.47 to −1.63 for O."]}, "run_times": {"this_property": ["r²SCAN DFPT Γ-point phonons, permittivity and Born charges with their ground state (24 atoms, 48 k-points, further k-points of its own for the field's response): 51 s on 16 vCPUs (AMD EPYC)."]}}